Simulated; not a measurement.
{"formula": "Bi2Sn6Se9", "space_group": "Cmcm", "property": "effective masses", "method": {"name": "r²SCAN+rVV10 without spin–orbit coupling or phonons, as the bare bands' conductivity masses, averaged over each edge's carriers at 300 K", "program": "The DFT code and BoltzTraP2 26.3.1", "known_error": "In our tests on two lead chalcogenides, of whose gaps spin–orbit coupling takes much, masses without it were about four times the measured ones or more."}, "notes": ["A carrier's mass is the harmonic mean over directions.", "The distance to the next band is the least at one k-point, among the states within 0.1 eV of the edge.", "Coordinates of k are in the reciprocal axes of the conventional cell.", "The remaining notes are on the crystal's structure and ground state.", "Without spin–orbit coupling, the gap in r²SCAN+rVV10 of a compound of Pb, Bi or Po can be far wider than the real one, as it is in PbTe and Bi₂Te₃.", "With spin–orbit coupling a gap in r²SCAN+rVV10 is usually too narrow, so it needn't be nearer the real one than the gap without."], "caution": "Some of these results are doubtful; see the notes after them.", "structure": {"cell": {"a": 4.186, "b": 13.859, "c": 32.403}, "sites": [["Bi", "8f", 0, 0.4548, 0.117], ["Sn", "4a", 0, 0, 0], ["Sn", "4c", 0, 0.9168, 0.25], ["Sn", "8f", 0, 0.1755, 0.1745], ["Sn", "8f", 0, 0.2679, 0.5586], ["Se", "4c", 0, 0.276, 0.25], ["Se", "8f", 0, 0.0883, 0.0844], ["Se", "8f", 0, 0.1815, 0.641], ["Se", "8f", 0, 0.3628, 0.0291], ["Se", "8f", 0, 0.46, 0.6954]], "relaxed_in": "r²SCAN+rVV10", "starting_structure": "a calculated one from the Open Quantum Materials Database"}, "values": {"electron_mass_mₑ": 0.17, "electron_masses_by_direction_mₑ": {"along b": 0.095, "along a": 0.13, "along c": 7.6}, "electron_density_of_states_mass_mₑ": 0.31, "effective_density_of_conduction_states_at_300_K_per_cm3": 4.4e+18, "conduction_bottom_at": "zone-boundary point k = (0, 1, 0)", "distance_to_the_next_conduction_band_eV": 0.0, "hole_mass_mₑ": 0.32, "hole_masses_by_direction_mₑ": {"along a": 0.19, "along b": 0.35, "along c": 0.88}, "hole_density_of_states_mass_mₑ": 0.34, "effective_density_of_valence_states_at_300_K_per_cm3": 4.9e+18, "valence_top_at": "zone-boundary point k = (0, 1, 0)", "distance_to_the_next_valence_band_eV": 0.0}, "ground_state": {"method": "r²SCAN+rVV10", "program": "dft", "energy_above_hull_meV_per_atom": 34, "magnetic_order": "none"}, "notes_on_the_results": {"notes": ["Spin–orbit coupling, which is left out, takes much of r²SCAN's gap, so the real masses may be far from these, and even several times lighter."]}, "run_times": {"this_property": ["r²SCAN+rVV10 single point with band energies, 6 runs (34 atoms, 40 k-points): from 90 s (bands at 28 k-points) to 9.1 min (bands at 320 k-points) on 16 vCPUs, summing to 36 min.", "BoltzTraP2, band interpolation and Boltzmann transport (34 atoms, 8 bands, 610 irreducible k-points): 12 s on 4 vCPUs (AMD EPYC).", "Together these used 9.5 vCPU-hours."]}}